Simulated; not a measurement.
{"formula": "Ca2Rh5GaSi2", "space_group": "P4/mbm", "property": "orbital make-up of the electronic states", "method": {"name": "r²SCAN, with Löwdin's projections of the states", "program": "our DFT code", "known_error": "In our tests on 61 crystals, our DFT code and VASP agreed within 0.05 eV on a centre and 1 point on a share nine times in ten, but another choice of orbitals often changes a share by 10 to 60% of itself, and typically moves a centre by 0.1 eV, or by 0.3 for an early metal's d and 0.7 for a metal's p."}, "notes": ["Our DFT code projects the states on free atoms' orbitals, made orthogonal by Löwdin's method, and our own script averages over energy, so counts and shares are approximate.", "A shell's centre is the mean energy of the middle 80% of its filled states, over all its element's atoms, and its marks are the means around their 10% and 90% points. Its count includes its share of the bonds, so a formally empty shell has one too.", "Energies are from the Fermi level, and states are counted down to −12 eV, or −17 for Ga 4s, Ga 4p and Si 3p. A shell may have gaps between its marks, so its centre is a mean and needn't be a level. Weight in a distant band can pull a mark far out, and the centre too.", "Densities of states are of both spins, and are converged to about 5%, except beside narrow peaks and in dips. Those at the Fermi level are averaged over about 0.1 eV, so beside a steep edge they take in its tail.", "The rest of the states lies in shells that aren't named, such as most elements' outer s, or in no orbital, as between the atoms. Most metals' empty p shells aren't projected on, so their neighbours' counts and shares take in part of that weight.", "The empty d shell of Ca is projected on for the shares, and not for the counts.", "The d shell of Ca is wide enough to take in part of the neighbours' states, so its weight at the Fermi level can be too high."], "structure": {"cell": {"a": 9.933, "c": 3.192}, "sites": [["Ca", "4g", 0.1729, 0.6729, 0], ["Rh", "2c", 0, 0.5, 0.5], ["Rh", "8j", 0.0679, 0.207, 0.5], ["Ga", "2a", 0, 0, 0], ["Si", "4g", 0.3725, 0.8725, 0]], "relaxed_in": "r²SCAN", "starting_structure": "a calculated one from the Alexandria database"}, "values": {"filled_shells": {"Rh 4d": {"electrons_per_atom": 8.6, "centre_eV": -2.74, "lower_mark_eV": -4.9, "upper_mark_eV": -1.2}, "Ga 4s": {"electrons_per_atom": 1.2, "centre_eV": -7.02, "lower_mark_eV": -8.1, "upper_mark_eV": -4.0}, "Ga 4p": {"electrons_per_atom": 2.3, "centre_eV": -3.14, "lower_mark_eV": -6.0, "upper_mark_eV": -0.9}, "Si 3p": {"electrons_per_atom": 2.8, "centre_eV": -4.33, "lower_mark_eV": -6.1, "upper_mark_eV": -1.3}}, "states_at_the_fermi_level_per_eV_per_atom": 0.26, "mean_states_per_eV_per_atom_in_ranges_from_the_fermi_level": {"−1.5 to 0 eV": 0.58, "−0.3 to 0 eV": 0.35, "0 to 0.3 eV": 0.24, "0 to 1.5 eV": 0.38}, "shares_at_the_fermi_level_percent": {"Rh 4d": 58, "Si 3p": 14, "Ca 3d": 9, "Ga 4p": 8, "the rest": 11}, "states_at_the_fermi_level_per_eV_per_atom_of_its_element": {"Ca 3d": 0.11, "Rh 4d": 0.3, "Ga 4s": 0.009, "Ga 4p": 0.2, "Si 3p": 0.18}}, "ground_state": {"method": "r²SCAN", "program": "our DFT code", "energy_above_hull_meV_per_atom": 24, "magnetic_order": "none"}, "notes_on_the_results": {"notes": ["Within 1.5 eV of the Fermi level the density of states, per eV and atom and averaged over about 0.1 eV, is highest (1.40) at −1.40 eV. Within 1.5 eV of the Fermi level it is lowest (0.22) at +0.10 eV."]}, "run_times": {"this_property": ["Our DFT code, r²SCAN single point with density of states, 2 runs (20 atoms, 176 k-points, 1,029-point k-mesh for the density of states): 37 to 42 s each on 16 vCPUs (AMD EPYC).", "Of these, the runs added for the analysis of the shells (methods run: r²SCAN) used 9.9 vCPU-minutes.", "Of these, the runs added for the analysis of the Fermi level (methods run: r²SCAN) used 11 vCPU-minutes.", "A calculation may also rest on runs that weren't added for it."]}}